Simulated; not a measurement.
{"formula": "Ca2PuTiN4", "space_group": "P2/m", "property": "Bader charges", "method": {"name": "r²SCAN, with Bader's analysis of the density", "program": "our DFT code", "known_error": "In our tests on over 100 crystals, our DFT code's and VASP's mean charges of an element differed by 0.01 e in the median, and by about 0.3 e at most, in perchlorates, where our DFT code's match a calculation with all the electrons."}, "notes": ["A Bader charge is not an oxidation state: in a salt it's usually smaller, and in an alloy it also counts how the atoms share the space.", "Our own script averages the atoms' charges, and gives any maximum of the density on a bond between two like atoms of a non-metal or metalloid to those atoms.", "Electrons between the atoms, as in an electride, count as an atom's unless the density has a maximum there.", "The values leave out spin–orbit coupling.", "The remaining notes are on the crystal's structure and ground state.", "A partly filled 5f shell has several states in r²SCAN, and a calculation can end in one that is up to 0.1 eV per atom above the lowest, with another gap and another ranking of the magnetic orders. In our tests, r²SCAN's volumes for metals with moments on plutonium ran from 6% too small to 10% too large.", "The ground state's moments on plutonium are the spins alone, without the orbital moments that spin–orbit coupling brings. The real moments on plutonium, and their order, may be quite different, and in many such metals they vanish.", "DFT can miss strong correlation in the 5f bands of plutonium, so the real states at the Fermi level may be quite different.", "r²SCAN can give a metal moments that are too large, or that the real one lacks, and can choose the wrong order."], "caution": "The crystal's structure or ground state is in some doubt; see the notes after the results.", "values": {"mean_charges_e": {"Ca": 1.43, "Pu": 1.96, "Ti": 2.02, "N": -1.71}, "mean_basin_volumes_Å3": {"Ca": 11.7, "Pu": 15.8, "Ti": 8.4, "N": 14.5}}, "structure": {"cell": {"a": 5.721, "b": 3.329, "c": 5.859, "beta": 108.42}, "sites": [["Ca", "1a", 0, 0, 0], ["Ca", "1e", 0.5, 0.5, 0], ["Pu", "1f", 0, 0.5, 0.5], ["Ti", "1g", 0.5, 0, 0.5], ["N", "2m", 0.2594, 0, 0.7125], ["N", "2n", 0.2731, 0.5, 0.2888]], "relaxed_in": "r²SCAN", "starting_structure": "a calculated one from the Alexandria database"}, "ground_state": {"method": "r²SCAN", "program": "our DFT code", "energy_above_hull_meV_per_atom": 73, "magnetic_order": "ferromagnetic", "kind_of_order_is_decided_in_this_method": false}, "notes_on_the_results": {"notes": ["The remaining notes are on the crystal's structure and ground state.", "The magnetic order is undecided, since the lowest states are too close to rank with confidence.", "The ground state's bands, in r²SCAN, touch or overlap only slightly, and that functional can close a real gap.", "Spin–orbit coupling takes the ground state's density of states at the Fermi level from 0.07 to 0.19 per eV per atom."]}, "run_times": {"this_property": ["Our DFT code, r²SCAN single point with Bader charges (8 atoms, 960 k-points, spin-polarised): 3.6 min on 16 vCPUs (Intel Xeon)."]}}